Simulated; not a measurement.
{"formula": "BaBeF4", "space_group": "Pnma", "property": "relaxed structure and formation energy", "method": {"name": "r²SCAN", "program": "dft", "known_error": "On oxides and halides in our tests, it missed measured formation enthalpies by 0.07 eV per atom and volumes by 1% on average. Its competing phases and elements may have used one too. Put on one zero, their energies agreed within 0.13 meV per atom in nine of ten, but about one magnetic run in fifty ended in another state."}, "notes": ["A learned potential took the relaxation's first steps, and DFT finished it. No distortion of lower symmetry was looked for, except any that an order of spins or orbitals brings, so the crystal may be unstable against one.", "The hull is built from a list of measured and predicted phases of these elements, in the same method. Most of those were relaxed by a learned potential and then loosely by DFT, which in a few left the potential's cell as it was.", "A label such as F1 counts that element's sites, in the structure's order.", "The formation energy is relative to bcc Ba, hcp Be and F₂ molecules.", "The gap of a halide in r²SCAN is typically 25 to 35% too narrow, by our tests."], "caution": "Some of these results are doubtful; see the notes after them.", "values": {"formation_energy_eV_per_atom": -3.941, "energy_above_hull_meV_per_atom": 0, "cohesive_energy_eV_per_atom": 5.5, "band_gap_eV": 8.7, "gap_is_direct": false, "least_direct_gap_eV": 8.73, "density_g_per_cm3": 4.49, "volume_Å3_per_atom": 13.7, "magnetic_order": "none", "dimensions_of_bonding": 3, "is_polar": false, "nearest_neighbours_Å": {"Be–F": 1.53, "Ba–F": 2.68}, "neighbours": {"Ba": "12 F at 2.68 to 3.12 Å", "Be": "4 F (1 at 1.53, 1 at 1.54 and 2 at 1.56 Å) [BeF₄ tetrahedron, angles 107 to 116°]", "F1": "1 Be at 1.54 Å and 3 Ba (1 at 2.69 and 2 at 3.02 Å)", "F2": "1 Be at 1.53 Å and 3 Ba (1 at 2.68 and 2 at 3.12 Å)", "F3": "1 Be at 1.56 Å and 3 Ba (2 at 2.75 and 1 at 2.83 Å)"}, "shortest_distances_of_other_pairs_Å": {"Ba–Be": 3.45, "Be–Be": 3.91}, "lowest_mixture_of_other_formulas": [{"formula": "BaF2", "space_group": "Fm-3m", "share_of_atoms": 0.5, "formation_energy_eV_per_atom": -4.183, "structure_is_from": "the Materials Project"}, {"formula": "BeF2", "space_group": "P3_121", "share_of_atoms": 0.5, "formation_energy_eV_per_atom": -3.503, "structure_is_from": "the Materials Project"}], "energy_above_that_mixture_meV_per_atom": -98}, "measured": ["Measured at an unlisted temperature: a = 8.859 Å, b = 5.326 Å and c = 7.049 Å (Werner and Kubel, Journal of Chemical Crystallography, 2005; COD 1536505). The relaxed volume is 1.1% smaller. In the measured cell, the relaxed fractional coordinates put every atom within 0.07 Å of its measured place.", "Measured: volume 13.59 Å³/atom (diffraction).", "Measured: volume 13.86 Å³/atom (diffraction)."], "structure": {"cell": {"a": 8.874, "b": 5.261, "c": 7.042}, "sites": [["Ba", "4c", 0.1874, 0.25, 0.1544], ["Be", "4c", 0.0539, 0.25, 0.6937], ["F", "4c", 0.1738, 0.25, 0.5361], ["F", "4c", 0.389, 0.25, 0.8715], ["F", "8d", 0.08, 0.0121, 0.8211]], "relaxed_in": "r²SCAN", "before_relaxation": {"source": "a measured one from the Crystallography Open Database", "space_group": "Pnma", "cell": {"a": 8.859, "b": 5.326, "c": 7.049}, "sites": [["Ba", "4c", 0.1868, 0.25, 0.1558], ["Be", "4c", 0.0516, 0.25, 0.6866], ["F", "4c", 0.1698, 0.25, 0.5413], ["F", "4c", 0.3932, 0.25, 0.8795], ["F", "8d", 0.0773, 0.0167, 0.8156]]}}, "notes_on_the_results": {"notes": ["Through its 12 F, Ba shares faces with 4 Ba, edges with 6 Ba and 5 Be, and corners with 2 Be. Through its 4 F, Be shares edges with 5 Ba, and corners with 2 Ba.", "Another structure of this formula, one built by analogy with a form of SrBeF₄, in space group P2_1/c, is level with the crystal, and has nearly the same volume.", "The relaxed crystal is itself among the listed phases, one from the Materials Project, and the Materials Project or the COD lists a sample in its space group.", "No moments survive from a start with parallel spins.", "The band gap is indirect, from a point near k = (0, 0, 0.33) to Γ. At their nearest, the two edges' k-points lie 0.30 Å⁻¹ apart. The least direct gap lies at Γ. Here k is in the reciprocal axes of the conventional cell."]}, "run_times": {"relaxation_and_ground_state": ["r²SCAN single point, 2 runs (24 atoms): 15 s (120 k-points) and 22 s (36 k-points, spin-polarised) on 4 vCPUs (AMD EPYC).", "r²SCAN relaxation (24 atoms, 36 k-points, 5 steps): 10 s on 16 vCPUs (AMD EPYC).", "r²SCAN single point with band energies (24 atoms, 36 k-points, bands at 56 k-points): 11 s on 16 vCPUs (AMD EPYC).", "r²SCAN single point with band energies (24 atoms, 36 k-points, bands at 12 k-points): 16 s on 4 vCPUs (AMD EPYC).", "Together these used 9.1 vCPU-minutes."]}}